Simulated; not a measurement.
{"formula": "LuBi3O6", "space_group": "R-3", "property": "Seebeck coefficient against doping and temperature", "of": {"carriers": "holes"}, "method": {"name": "Boltzmann equation at a constant relaxation time, on HSE06's bands with spin–orbit coupling, as our own script fitted them to its levels and r²SCAN's", "program": "The DFT code and BoltzTraP2 26.3.1", "known_error": "In our only tests with gaps over 1 eV in r²SCAN, on three oxides and TiCoSb, whose gaps reach 2.2 eV, it fell short of all 14 measured coefficients, typically by a third."}, "notes": ["BoltzTraP2 interpolated the bands from 73 k-points that symmetry leaves distinct, and misses further points near the edges by about 2 meV.", "Each mass is that of one parabolic band with as many holes and the same conductivity or Seebeck coefficient.", "The values without an axis are for grains of all orientations side by side.", "While one sign of carrier conducts, the coefficient depends on how the relaxation time changes with energy, and not on its length. The second set of values has scattering in proportion to the density of states, which in doped crystals missed measurements by more, nearly always falling short, and sometimes had the wrong sign.", "The highest power factor is sought among the dopings of 10¹⁷ to 10²¹ per cm³ that give the coefficient the carriers' own sign, and leave the Fermi level within 0.5 eV of the gap.", "Doping only moves the Fermi level in the static crystal's bands, which is crude at 10²¹ per cm³. Phonon drag and polarons are left out, and whether the crystal can be so doped or so heated isn't calculated.", "The remaining notes are on the crystal's structure and ground state.", "With spin–orbit coupling a gap in r²SCAN is usually too narrow, so it needn't be nearer the real one than the gap without."], "values": {"net_doping_per_cm3": [1e+18, 1e+19, 1e+20, 1e+21], "seebeck_coefficient_microvolt_per_K": {"300 K": [648, 451, 262, 93], "600 K": [733, 535, 337, 144], "900 K": [777, 579, 381, 186]}, "seebeck_coefficient_with_scattering_by_density_of_states_microvolt_per_K": {"300 K": [529, 332, 149, 18], "600 K": [657, 459, 263, 87], "900 K": [722, 524, 327, 142]}, "seebeck_coefficient_by_axis_microvolt_per_K": {"a": {"300 K": [646, 449, 260, 92], "600 K": [732, 534, 337, 144], "900 K": [776, 578, 380, 185]}, "c": {"300 K": [662, 464, 273, 95], "600 K": [738, 540, 342, 147], "900 K": [783, 584, 386, 192]}}, "conductivity_over_relaxation_time_1e18_per_ohm_m_s": {"300 K": [0.013, 0.13, 1.2, 8.4], "600 K": [0.0068, 0.068, 0.66, 5.3], "900 K": [0.0046, 0.046, 0.45, 3.9]}, "conductivity_over_relaxation_time_by_axis_1e18_per_ohm_m_s": {"a": {"300 K": [0.017, 0.17, 1.6, 11], "600 K": [0.0087, 0.086, 0.84, 6.6], "900 K": [0.0058, 0.058, 0.57, 4.9]}, "c": {"300 K": [0.0057, 0.057, 0.55, 4.0], "600 K": [0.0031, 0.031, 0.31, 2.5], "900 K": [0.0022, 0.022, 0.21, 1.9]}}, "fermi_level_below_the_valence_band_top_eV": {"300 K": [-0.12, -0.06, 0.0, 0.08], "600 K": [-0.33, -0.21, -0.09, 0.04], "900 K": [-0.56, -0.38, -0.2, -0.01]}, "conductivity_mass_in_electron_masses": {"300 K": [2.1, 2.1, 2.3, 3.3], "600 K": [4.1, 4.1, 4.3, 5.4], "900 K": [6.1, 6.1, 6.2, 7.2]}, "seebeck_mass_in_electron_masses": {"300 K": [3.3, 3.3, 3.5, 3.3], "600 K": [3.2, 3.2, 3.2, 2.9], "900 K": [3.0, 3.0, 3.0, 2.8]}, "highest_power_factor_over_relaxation_time_1e10_W_per_m_K2_s": {"300 K": 11, "600 K": 12, "900 K": 14}, "doping_at_that_power_factor_per_cm3": {"300 K": 3e+20, "600 K": 5e+20, "900 K": 9e+20}, "seebeck_coefficient_at_that_power_factor_microvolt_per_K": {"300 K": 172, "600 K": 195, "900 K": 192}, "gap_of_these_bands_eV": 3.17}, "structure": {"cell": {"a": 10.336, "c": 10.951}, "sites": [["Lu", "3a", 0, 0, 0], ["Lu", "3b", 0, 0, 0.5], ["Bi", "18f", 0.0494, 0.257, 0.2058], ["O", "18f", 0.021, 0.1737, 0.869], ["O", "18f", 0.0526, 0.202, 0.3921]], "relaxed_in": "r²SCAN", "starting_structure": "a calculated one from the Materials Project"}, "ground_state": {"method": "r²SCAN", "program": "dft", "energy_above_hull_meV_per_atom": 67, "magnetic_order": "none"}, "notes_on_the_results": {"notes": ["The bands are r²SCAN's, corrected by a fit to HSE06's own levels at 36 k-points. Near the edges the fit misses a point that is left out of it by about 8 meV, on average.", "The bands have a gap of 3.17 eV, against a gap of 2.50 eV in r²SCAN with spin–orbit coupling.", "Within 0.3 eV of their top, the valence bands have maxima at Γ (one valley), at the zone-boundary point k = (0.5, 0.5, 0) (3 valleys, 0.03 eV lower), at Γ (one valley, 0.18 eV lower) and at the zone-boundary point k = (0, 1, 0.5) (one valley, 0.20 eV lower). Here k is in the reciprocal axes of the conventional cell. Valleys with a barrier of under 15 meV between them count as one.", "The remaining notes are on the crystal's structure and ground state.", "Without spin–orbit coupling, a wide gap in r²SCAN of an oxide of Bi is typically within about 10% of the measured edge of absorption."]}, "run_times": {"this_property": ["r²SCAN+SOC single point with band energies, 4 runs (20 atoms, 54 k-points): from 13 s (bands at 6 k-points) to 52 s (bands at 56 k-points) on 16 vCPUs, summing to 2.1 min.", "Gaussian-process model of a hybrid's correction to the bands, 3 runs: 1 to 2 s each on 4 vCPUs (Intel Xeon), summing to 5 s.", "HSE06+SOC single point with band energies, 5 runs (20 atoms, 3×3×3 k-mesh, bands at 6 k-points, light settings): 2.2 to 2.5 min each on 32 vCPUs (AMD EPYC), summing to 12 min.", "BoltzTraP2, band interpolation and Boltzmann transport (20 atoms, 10 bands, 73 irreducible k-points): 4 s on 4 vCPUs (Intel Xeon).", "BoltzTraP2, band interpolation and search for valleys (20 atoms, 10 bands, 73 irreducible k-points): 2 s on 4 vCPUs (Intel Xeon).", "Together these used 6.8 vCPU-hours."]}}